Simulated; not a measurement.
{"formula": "NdCuSi", "space_group": "P6_3/mmc", "property": "electric field gradients and quadrupole couplings", "method": {"name": "r²SCAN", "program": "our DFT code", "known_error": "In our tests on 74 crystals, 83 quadrupole couplings of various elements lay typically 10% from the measured ones, and within 25% four times in five, though small ones can be far off."}, "notes": ["The gradients are for atoms at rest. Vzz is the tensor's principal value of largest size. A coupling is the size of eQVzz/h, for the isotope's tabulated quadrupole moment Q (Stone, IAEA, INDC(NDS)-0833, 2021).", "In our tests on five metals of lanthanides with 4f in the core, each relaxed in both codes, our DFT code's and VASP's gradients at atoms other than the lanthanide and Pt differed by up to a quarter, and small ones and their asymmetries by more.", "Any hyperfine field from the 4f moments of Nd is left out.", "The remaining notes are on the crystal's structure and ground state.", "Nd is calculated as trivalent, with its 4f electrons held in the core, so their moment and levels are left out. Its PAW file is pslibrary's, regenerated with an added f projector that was set by agreement with VASP."], "caution": "Some of these results are doubtful; see the notes after them.", "structure": {"cell": {"a": 4.162, "c": 8.121}, "sites": [["Nd", "2a", 0, 0, 0], ["Cu", "2c", "1/3", "2/3", 0.25], ["Si", "2d", "1/3", "2/3", 0.75]], "relaxed_in": "r²SCAN", "starting_structure": "a measured one from the Crystallography Open Database"}, "values": {"sites": {"Nd": {"Vzz_1e21_V_per_m2": null}, "Cu": {"Vzz_1e21_V_per_m2": 8.02, "asymmetry": 0.0, "Vzz_axis": "along c", "isotope": "63Cu", "quadrupole_coupling_size_MHz": 42.7, "highest_NQR_line_MHz": 21.3}, "Si": {"Vzz_1e21_V_per_m2": -0.3, "asymmetry": 0.0}}}, "ground_state": {"method": "r²SCAN", "program": "our DFT code", "energy_above_hull_meV_per_atom": 0, "magnetic_order_without_4f_moments": "none"}, "notes_on_the_results": {"notes": ["In 10²¹ V/m², Vzz comes out as −3.84 (asymmetry 0.00) at Nd. That isn't given as a value, since the 4f electrons are frozen as a round shell, which leaves out their own gradient.", "By Löwdin's projections, Cu's d orbitals hold 9.69 electrons, and dxy + dx²−y² − (dxz + dyz)/2 − dz² is −0.05, with z along the axis of Vzz. These counts move charge from anions to cations, so they compare only between sites with like neighbours, and to about 0.03 electron. A positive imbalance makes Vzz more positive, but uneven p orbitals, which aren't counted, often outweigh it.", "At Si, a coarser mesh of k-points may change the gradient by up to a quarter, or by 0.04 × 10²¹ V/m² where it is small.", "The remaining notes are on the crystal's structure and ground state.", "Learned potentials relaxed some other structures of this formula and put them higher, and DFT didn't calculate them, so one may still be lower."]}, "run_times": {"this_property": ["Our DFT code, r²SCAN single point with electric field gradients (6 atoms, 4,000 k-points): 10 s on 16 vCPUs (AMD EPYC).", "Our DFT code, r²SCAN single point with electric field gradients (6 atoms, 1,800 k-points): 20 s on 4 vCPUs (AMD EPYC).", "Our DFT code, r²SCAN single point (6 atoms, 864 k-points): 15 s on 4 vCPUs (AMD EPYC).", "Together these used 5.0 vCPU-minutes."]}}